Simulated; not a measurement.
{"formula": "CsTmCdTe3", "space_group": "Cmcm", "property": "relaxed structure and ground state", "method": {"name": "r²SCAN", "program": "our DFT code", "spin_orbit_shift_from": {"band gap": "r²SCAN+SOC in VASP"}, "in_general": "The crystal is relaxed with density functional theory in our DFT code, a plane-wave PAW code, using r²SCAN, a meta-GGA functional, with spin. DFT starts from a learned potential's guess (PET-MAD or PET-OMat) where that lies near the starting structure, and from the starting structure too where the guess goes far. A few collinear magnetic orders are tried wherever a moment survives, and the relaxation keeps the starting symmetry unless such an order lowers it. All this is at 0 K, for perfectly ordered crystals, without zero-point energy, spin–orbit coupling, a Hubbard U or long-range dispersion forces.", "caveats": ["Tm's empty 4f level may really lie below the conduction band, and narrow the gap.", "The edges weren't searched for, so the gap with spin–orbit coupling may be narrower.", "Holding 4f in the core leaves false steps in formation energy. Beyond La's own error against measurement, our sesquioxides in plain r²SCAN are bound too weakly by 0.4 eV for each Pr, 0.25 for Nd and 0.1 for Sm, and too strongly by up to 0.1 for Tb to Er and 0.2 for Tm.", "The steps are smaller in alloys. The energy above competing phases mostly cancels these steps. A frozen 4f shell overstates the lanthanides' contraction. In our r²SCAN tests against measured cells, insulators' volumes were typically 2% too large with Pr or Nd and 1 to 2% too small with Dy to Tm, against 0.5% too large with Y, La or Lu.", "Our PAW files hold the 4f electrons of Tm in the core, as those of a trivalent ion, so its 4f moments and levels are left out unless a method treats that shell by name."]}, "notes": ["Tm is calculated as trivalent, with its 4f electrons held in the core, so their moment and levels are left out. Its PAW file is pslibrary's, regenerated by Quantum ESPRESSO 7.5's atomic code with an added f projector that was set by agreement with VASP.", "Holding 4f in the core leaves false steps in formation energy. Beyond La's own error against measurement, our sesquioxides in plain r²SCAN are bound too weakly by 0.4 eV for each Pr, 0.25 for Nd and 0.1 for Sm, and too strongly by up to 0.1 for Tb to Er and 0.2 for Tm. Gd's and Lu's, with 4f in the valence, are 0.15 and 0.2 too weak on that scale. The steps are smaller in alloys. The energy above competing phases mostly cancels these steps. A frozen 4f shell overstates the lanthanides' contraction. In our r²SCAN tests against measured cells, insulators' volumes were typically 2% too large with Pr or Nd and 1 to 2% too small with Dy to Tm, against 0.5% too large with Y, La or Lu. Tm's empty 4f level may really lie below the conduction band, and narrow the gap."], "structure": {"cell": {"a": 4.49, "b": 17.118, "c": 11.778}, "sites": [["Cs", "4c", 0, 0.2508, 0.25], ["Tm", "4a", 0, 0, 0], ["Cd", "4c", 0, 0.5399, 0.25], ["Te", "4c", 0, 0.937, 0.25], ["Te", "8f", 0, 0.3799, 0.5441]], "relaxed_in": "r²SCAN", "starting_structure": "a measured one from the Crystallography Open Database", "before_relaxation": {"space_group": "Cmcm", "cell": {"a": 4.457, "b": 16.824, "c": 11.696}, "sites": [["Cs", "4c", 0, 0.2519, 0.25], ["Tm", "4a", 0, 0, 0], ["Cd", "4c", 0, 0.5409, 0.25], ["Te", "4c", 0, 0.9363, 0.25], ["Te", "8f", 0, 0.3774, 0.5439]]}}, "values": {"volume_Å3_per_atom": 37.72, "density_g_per_cm3": 5.85, "band_gap_eV": 1.95, "least_direct_gap_eV": 1.96, "band_gap_with_spin_orbit_eV": 1.69, "magnetic_order_without_4f_moments": "none"}, "measured": ["Measured at an unlisted temperature: a = 4.457 Å, b = 16.824 Å and c = 11.696 Å (Liu et al., Inorganic Chemistry, 2008; COD 4304180). The relaxed volume is 3.2% larger. In the measured cell, the relaxed fractional coordinates put every atom within 0.05 Å of its measured place."], "notes_on_the_results": {"notes": ["Relaxed CsTmCdTe₃: space group Cmcm, 12 atoms in the primitive cell, 37.72 Å³ per atom, 5.85 g/cm³", "Neighbours: Cs has 8 Te (2 at 3.90, 4 at 3.99 and 2 at 4.11 Å). Tm has 6 Te (4 at 3.09 and 2 at 3.14 Å) [TmTe₆ octahedron, angles 86 to 94°]. Cd has 4 Te (2 at 2.79 and 2 at 2.85 Å) [CdTe₄ tetrahedron, angles 104 to 121°]. Te1 has 2 Cd at 2.85 Å, 2 Tm at 3.14 Å and 2 Cs at 3.90 Å. Te2 has 1 Cd at 2.79 Å, 2 Tm at 3.09 Å and 3 Cs (2 at 3.99 and 1 at 4.11 Å). The shortest Tm–Cd distance is 3.77 Å.", "Formation energy: −1.290 eV per atom, from bcc Cs (space group Im-3m), hcp Tm (space group P6_3/mmc; taken without spin, though weak 5d moments would lower it by about 25 meV per atom), hcp Cd (space group P6_3/mmc) and trigonal Te (space group P3_121).", "Magnetism: no moments survive from a start with parallel spins. Tm's 4f moment is left out, since its 4f electrons are held in the core.", "Band gap (r²SCAN): 1.95 eV, indirect, from Γ to the zone-boundary point k = (0, 1, 0). The least direct gap is 1.96 eV, at Γ. Here k is in the reciprocal axes of the conventional cell.", "Band gap in VASP's r²SCAN, with spin–orbit coupling: 1.68 eV, against 1.94 eV without it. The edges weren't searched for, so the gap with it may be narrower. The same change would take the gap in our DFT code's r²SCAN to 1.69 eV, and its least direct gap to 1.71.", "In VASP's r²SCAN the coupling raises the formation energy by 0.012 eV per atom, which would take the value in our DFT code's r²SCAN to −1.278."]}, "run_times": {"this_calculation": ["Our DFT code, r²SCAN single point (12 atoms, 24 k-points, spin-polarised): 23 s on 4 vCPUs (Intel Xeon 6975P-C).", "Our DFT code, r²SCAN relaxation, 2 runs (12 atoms): 16 s (120 k-points, 2 steps) and 30 s (24 k-points, 7 steps) on 4 vCPUs.", "Our DFT code, r²SCAN single point with band energies (12 atoms, 24 k-points, bands at 48 k-points): 11 s on 16 vCPUs (AMD EPYC).", "Our DFT code, r²SCAN single point with band energies (12 atoms, 24 k-points, bands at 8 k-points): 25 s on 4 vCPUs (AMD EPYC)."]}}